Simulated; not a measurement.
{"formula": "Rb2Hg2PtBr8", "space_group": "C2/m", "property": "electric field gradients and quadrupole couplings", "method": {"name": "r²SCAN+rVV10", "program": "dft", "known_error": "These runs use's own PAW data, which differ from the ground state's."}, "notes": ["The gradients are for atoms at rest. Vzz is the tensor's principal value of largest size. A coupling is the size of eQVzz/h, for the isotope's tabulated quadrupole moment Q (Stone, IAEA, INDC(NDS)-0833, 2021). A site's number counts its element's sites in the structure's order.", "Spin–orbit coupling is left out, which can move the gradients at and beside Hg and Pt. In our tests it moved some heavy elements' by next to nothing, and Bi's in Bi₂Se₃ by over half.", "We haven't compared a gradient at Hg with measurement, so the known error doesn't cover it.", "The remaining notes are on the crystal's structure and ground state.", "In our tests on compounds of Rh, Ir, Pd, Pt or Au with oxygen or a halogen, the gap in r²SCAN+rVV10 was typically 30 to 50% narrower than HSE06's, which may itself be too wide.", "With spin–orbit coupling a gap in r²SCAN+rVV10 is usually too narrow, so it needn't be nearer the real one than the gap without."], "values": {"sites": {"Rb": {"Vzz_1e21_V_per_m2": -2.33, "asymmetry": 0.39, "isotope": "87Rb", "quadrupole_coupling_size_MHz": 7.54, "highest_NQR_line_MHz": 3.86}, "Hg": {"Vzz_1e21_V_per_m2": -46.9, "asymmetry": 0.32, "Vzz_axis": "towards a neighbouring Br", "isotope": "201Hg", "quadrupole_coupling_size_MHz": 439, "highest_NQR_line_MHz": 223}, "Pt": {"Vzz_1e21_V_per_m2": null}, "Br1": {"Vzz_1e21_V_per_m2": 45.0, "asymmetry": 0.06, "isotope": "79Br", "quadrupole_coupling_size_MHz": 336, "highest_NQR_line_MHz": 168}, "Br2": {"Vzz_1e21_V_per_m2": 45.4, "asymmetry": 0.1, "isotope": "79Br", "quadrupole_coupling_size_MHz": 339, "highest_NQR_line_MHz": 170}, "Br3": {"Vzz_1e21_V_per_m2": 37.2, "asymmetry": 0.29, "isotope": "79Br", "quadrupole_coupling_size_MHz": 278, "highest_NQR_line_MHz": 141}}}, "structure": {"cell": {"a": 11.903, "b": 7.058, "c": 10.203, "beta": 108.83}, "sites": [["Rb", "4i", 0.3966, 0, 0.1711], ["Hg", "4i", 0.1316, 0, 0.4002], ["Pt", "2a", 0, 0, 0], ["Br", "4i", 0.0888, 0, 0.6927], ["Br", "4i", 0.3512, 0, 0.5029], ["Br", "8j", 0.1344, 0.242, 0.1365]], "relaxed_in": "r²SCAN+rVV10", "starting_structure": "a calculated one, made by putting other elements into a structure from the Materials Project or the Crystallography Open Database and relaxing it with the learned potential PET-OMat"}, "ground_state": {"method": "r²SCAN+rVV10", "program": "dft", "energy_above_hull_meV_per_atom": 17, "magnetic_order": "none"}, "notes_on_the_results": {"notes": ["In 10²¹ V/m², Vzz comes out as −16.9 (asymmetry 0.01) at Pt. That isn't given as a value, since it's what is left of large parts that cancel, on which our codes have disagreed."]}, "run_times": {"this_property": ["r²SCAN+rVV10 single point with electric field gradients (13 atoms, 96 k-points): 68 s on 4 vCPUs (Intel Xeon)."]}}